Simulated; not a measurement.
{"formula": "Rh5GaAl4", "space_group": "P4/mmm", "property": "orbital make-up of the electronic states", "method": {"name": "r²SCAN, with Löwdin's projections of the states", "program": "our DFT code", "known_error": "In our tests on 61 crystals, our DFT code and VASP agreed within 0.05 eV on a centre and 1 point on a share nine times in ten, but another choice of orbitals often changes a share by 10 to 60% of itself, and typically moves a centre by 0.1 eV, or by 0.3 for an early metal's d and 0.7 for a metal's p."}, "notes": ["Our DFT code projects the states on free atoms' orbitals, made orthogonal by Löwdin's method, and our own script averages over energy, so counts and shares are approximate.", "A shell's centre is the mean energy of the middle 80% of its filled states, over all its element's atoms, and its marks are the means around their 10% and 90% points. Its count includes its share of the bonds, so a formally empty shell has one too.", "Energies are from the Fermi level, and states are counted down to −12 eV, or −17 for Ga 4s, Ga 4p and Al 3p. A shell may have gaps between its marks, so its centre is a mean and needn't be a level. Weight in a distant band can pull a mark far out, and the centre too.", "Densities of states are of both spins, and are converged to about 5%, except beside narrow peaks and in dips. Those at the Fermi level are averaged over about 0.1 eV, so beside a steep edge they take in its tail.", "The rest of the states lies in shells that aren't named, such as most elements' outer s, or in no orbital, as between the atoms. Most metals' empty p shells aren't projected on, so their neighbours' counts and shares take in part of that weight."], "values": {"filled_shells": {"Rh 4d": {"electrons_per_atom": 8.5, "centre_eV": -3.57, "lower_mark_eV": -6.0, "upper_mark_eV": -1.9}, "Ga 4s": {"electrons_per_atom": 1.0, "centre_eV": -8.52, "lower_mark_eV": -10.7, "upper_mark_eV": -5.4}, "Ga 4p": {"electrons_per_atom": 2.1, "centre_eV": -5.05, "lower_mark_eV": -8.9, "upper_mark_eV": -1.9}, "Al 3p": {"electrons_per_atom": 2.0, "centre_eV": -4.9, "lower_mark_eV": -8.3, "upper_mark_eV": -1.9}}, "states_at_the_fermi_level_per_eV_per_atom": 0.21, "mean_states_per_eV_per_atom_in_ranges_from_the_fermi_level": {"−1.5 to 0 eV": 0.19, "−0.3 to 0 eV": 0.19, "0 to 0.3 eV": 0.43, "0 to 1.5 eV": 0.43}, "shares_at_the_fermi_level_percent": {"Rh 4d": 65, "Al 3p": 22, "Ga 4p": 6, "the rest": 7}, "states_at_the_fermi_level_per_eV_per_atom_of_its_element": {"Rh 4d": 0.28, "Ga 4s": 0.009, "Ga 4p": 0.13, "Al 3p": 0.12}}, "structure": {"cell": {"a": 2.982, "c": 14.911}, "sites": [["Rh", "1a", 0, 0, 0], ["Rh", "2g", 0, 0, 0.1995], ["Rh", "2g", 0, 0, 0.3991], ["Ga", "1d", 0.5, 0.5, 0.5], ["Al", "2h", 0.5, 0.5, 0.0998], ["Al", "2h", 0.5, 0.5, 0.2991]], "relaxed_in": "r²SCAN", "starting_structure": "a calculated one from the Alexandria database"}, "ground_state": {"method": "r²SCAN", "program": "our DFT code", "energy_above_hull_meV_per_atom": 0, "magnetic_order": "none"}, "notes_on_the_results": {"notes": ["Within 1.5 eV of the Fermi level the density of states, per eV and atom and averaged over about 0.1 eV, is highest (0.75) at +0.30 eV. It stays above half of that from +0.12 to +1.03 eV. Within 1.5 eV of the Fermi level it is lowest (0.14) at −0.50 eV."]}, "run_times": {"this_property": ["Our DFT code, r²SCAN single point with density of states (10 atoms, 432 k-points, 2,420-point k-mesh for the density of states): 13 s on 16 vCPUs (AMD EPYC)."]}}